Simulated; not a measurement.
{"step": "2 NH* → NH2* + N*", "face": "Ni(111)", "about": "Part of a network of reactions for the thermal atomic layer deposition of Ni on itself. The slab was cut from the crystal at rev-vdW-DF2's lattice (a = 3.497 Å), and is 6.1 Å thick, with its lowest 50% of atoms held. It's a magnet in rev-vdW-DF2, with up to 0.7 μB on an atom, and the learned potentials that proposed its structures take no spin. In rev-vdW-DF2's tests of this slab with Cl, CO and an adatom, a finer k-mesh than the energies' moved an energy of adsorption by up to 0.01 eV (0.8%), a wider cell (where the site was the same) by 0.007 eV (0.4%), and more held layers by 0.01 eV (0.6%), where the percentages are of those energies' mean size. r²SCAN+rVV10 makes the clean slab a stronger magnet than rev-vdW-DF2 does (0.81 μB an atom against 0.65), and can stand apart on it: counted from CH₄ and H₂, it puts a C atom 0.48 eV higher, against at most 0.13 on the pure metals without spin.", "method": "Plane-wave PAW DFT in our DFT code. rev-vdW-DF2 made the structures and vibrations, from starts that learned potentials proposed, and r²SCAN+rVV10, optB88-vdW and RPBE are single points on those structures. optB88-vdW is close kin to rev-vdW-DF2, so their agreement shows little, and RPBE has no dispersion, so it binds large fragments too weakly. A star marks what is adsorbed. Each fragment is alone in its cell on a clean face, where a film that grows is crowded and rough. Energies are electronic, with no zero-point energy unless they say so. The slab is Ni64, with its lowest 32 atoms held, in a cell of 0.85 nm² by 22.5 Å, with a dipole correction. Its k-mesh is 2×2 shifted for structures and 3×3 shifted for energies, which are extrapolated from a Gaussian smearing of 0.2 eV. Each energy had a search for lower electronic states. rev-vdW-DF2's also tested for a magnet, and the other methods have spin only where it found one. Wavenumbers are with the slab held still, so by the reduced mass the stretch of a bond to one of its atoms is too low, by up to about half where that atom is much the lighter. Reactants and products are each at their lowest found, and apart, from runs that aren't among those timed here. Atoms count as bonded within 1.22 times the sum of their covalent radii plus 0.1 Å, and hollows of different stacking aren't told apart.", "search": "The learned potential PET-MAD began 18 scans and 40 guesses with the bonds half made, and refined the lowest, which it also tried at 24 other places. Another learned potential climbed from 32 copies of the lowest tops. DFT tried 2 of the lowest paths, and a lower one may exist. Moves between sites and conformers are taken to be faster than the step. One calculator jumped between all these structures, which is the likely cause of any warning on its trajectory's energy.", "known_errors": ["Against 15 barriers of small molecules on Ru, Rh, Ir and NiAl, derived from measurements (three are those of functionals that match molecular beams, one of them RPBE), the mean absolute error was 0.41 eV (46% of the mean size) in rev-vdW-DF2, 0.50 (55%) in r²SCAN+rVV10, 0.35 (39%) in optB88-vdW and 0.16 (18%) in RPBE. On average rev-vdW-DF2 put the 7 from the gas 0.56 eV (77%) too low, the 5 splittings on the surface 0.29 eV (31%) too low and the 3 recombinations 0.28 eV (22%) too high. In rev-vdW-DF2, 29 differences between them of over 0.2 eV (0.87 on average) were 58% off, and 86% had the right sign. So rev-vdW-DF2 missed our pass mark (0.2 eV and 25%, with differences under 50% off and 85% right in sign). RPBE met it. Trends between faces are barely tested. No measured case had a halogen, a precursor or a large ligand, or was on Mo or a silicide.", "A random 162 steps were searched again on PET-MAD alone, about three times as hard and from another seed. In rev-vdW-DF2 its top was over 0.1 eV lower (about 14% of a typical barrier) in 24, and that much higher in 11. Only 10 of the lower ones were converged saddles that lead to the products, and those were at most 0.5 eV lower.", "As a test of the program alone, VASP made r²SCAN+rVV10 single points on the same structures for 1099 steps of smaller fragments without spin. Its barriers differed from our DFT code's by a mean 0.004 eV (0.6% of their mean size), and by at most 0.03."], "outcome": "The top is a saddle that was converged on DFT's forces, with a negative curvature along its mode. DFT relaxations from its two sides gave the structures before and after it. Those could stop at 0.05 eV/Å, so either may be a shelf and no true minimum.", "top_above_the_reactants_eV": {"rev-vdW-DF2": 1.84, "r²SCAN+rVV10": 1.8, "optB88-vdW": 1.88, "RPBE": 1.88, "range": "0.08 eV, 4% of their mean size (0.08 eV without RPBE)"}, "reaction_energy_eV": {"rev-vdW-DF2": 0.67, "r²SCAN+rVV10": 0.68, "optB88-vdW": 0.64, "RPBE": 0.58, "range": "0.10 eV, 16% of their mean size (0.04 eV without RPBE)", "signs": "agree"}, "rates": {"about": "By transition-state theory, at kT/h over the highest in free energy of the top and the two sides, with no tunnelling, diffusion or count of equivalent paths. Where two fragments meet, a constant is per site, and is to be multiplied by both coverages. The adsorbate's atoms vibrate harmonically on a rigid slab, with imaginary modes and those under 50 cm⁻¹ raised to that, which understates the entropy of what is loosely bound.", "°C": [200, 300, 400], "forward": {"rev-vdW-DF2_zero_point_change_to_the_top_eV": -0.16, "rev-vdW-DF2_prefactor_over_the_top_at_300_°C_per_s": "1.4e+13", "log10_rate_constant_per_s": {"rev-vdW-DF2": [-4.8, -1.6, 0.7], "r²SCAN+rVV10": [-4.4, -1.3, 0.9], "optB88-vdW": [-5.2, -1.9, 0.4], "RPBE": [-5.2, -1.9, 0.4], "range": [0.8, 0.6, 0.5], "range_without_RPBE": [0.8, 0.6, 0.5]}}, "backward": {"rev-vdW-DF2_zero_point_change_to_the_top_eV": -0.19, "rev-vdW-DF2_prefactor_over_the_top_at_300_°C_per_s": "6.5e+12", "log10_rate_constant_per_s": {"rev-vdW-DF2": [2.3, 4.2, 5.5], "r²SCAN+rVV10": [2.7, 4.6, 5.8], "optB88-vdW": [1.5, 3.6, 5.0], "RPBE": [1.0, 3.1, 4.6], "range": [1.7, 1.5, 1.2], "range_without_RPBE": [1.2, 1.0, 0.8]}}}, "in_rev-vdW-DF2": {"apart": {"NH*": "N to 3 Ni", "NH2*": "N to 2 Ni", "N*": "N to 3 Ni"}, "along_the_path": {"before": {"eV_against_the_top_on_the_structures_mesh": -1.55, "parting_N3–H4_Å": 1.03, "forming_N1–H4_Å": 3.06, "bonded": "N to 3 Ni (×2)"}, "top": {"eV_against_the_top_on_the_structures_mesh": 0.0, "parting_N3–H4_Å": 1.3, "forming_N1–H4_Å": 1.36, "bonded": "N to 3 Ni (×2)"}, "after": {"eV_against_the_top_on_the_structures_mesh": -1.15, "parting_N3–H4_Å": 2.64, "forming_N1–H4_Å": 1.03, "bonded": "N to 2 Ni; N to 3 Ni"}}, "at_the_top": {"bonds_to_the_slab_Å": {"N1–Ni(s)": [1.87, 1.94, 2.02], "N3–Ni(s)": [1.78, 1.79, 1.89]}, "own_bonds_Å": {"N1–H2": 1.03, "N1–H4": 1.36, "N3–H4": 1.3}, "bader_charge_e": -1.18, "bader_charges_e": {"N1": -1.1, "H2": 0.39, "N3": -0.92, "H4": 0.44}, "work_function_eV": {"clean": 5.33, "with_it": 5.04}, "d_band_centre_of_the_bonded_atoms_when_clean_eV": -1.46, "moment_of_the_cell_μB": {"clean": 41.45, "with_it": 39.64}, "largest_move_of_a_slab_atom_Å": 0.14, "wavenumbers_cm-1": "1701i 287 341 408 472 502 545 637 699 940 1473 3317", "structure_Å": "N1 0.00 0.00 1.34; H2 -0.38 0.32 2.24; N3 1.25 -2.18 1.15; H4 0.70 -1.12 1.66; Ni(s) 1.20 0.72 0.09; Ni(s) -0.17 -1.56 0.07; Ni(s) -1.32 0.65 0.08; Ni(s) 2.46 -1.49 0.04; Ni(s) 1.17 -3.66 0.13"}}, "run_times": ["a search for a fragment's poses with the learned potential PET-MAD (66 atoms): 68 s on 16 vCPUs (Intel Xeon).", "a search for a step's saddles with the learned potential PET-MAD (68 atoms): 1,276 s on 16 vCPUs (AMD EPYC 9755).", "rev-vdW-DF2 search for a saddle and its ends in our DFT code, with the learned potential PET-MAD choosing the steps (68 atoms): 1,532 s on 16 vCPUs (AMD EPYC 9755).", "rev-vdW-DF2 relaxation of a slab in our DFT code (64 atoms): 78 s on 16 vCPUs (AMD EPYC).", "rev-vdW-DF2 single point on a slab in our DFT code, with a search for lower electronic states, 3 runs (64 to 68 atoms): 145 to 321 s each on 16 vCPUs (AMD EPYC, AMD EPYC 9755, Intel Xeon).", "r²SCAN+rVV10 single point on a slab in our DFT code, with a search for lower electronic states, 2 runs (64 to 68 atoms): 550 to 922 s each on 16 vCPUs (AMD EPYC 9755, Intel Xeon).", "optB88-vdW single point on a slab in our DFT code, with a search for lower electronic states, 2 runs (64 to 68 atoms): 158 to 298 s each on 16 vCPUs (AMD EPYC, AMD EPYC 9755).", "RPBE single point on a slab in our DFT code, with a search for lower electronic states, 2 runs (64 to 68 atoms): 240 to 316 s each on 16 vCPUs (AMD EPYC 9755, Intel Xeon).", "searches for saddles and their ends with a learned potential, and not DFT (68 atoms): 13 s on one shared H100.", "rev-vdW-DF2 force constants of an adsorbate by finite differences in our DFT code (68 atoms): 583 s on 16 vCPUs (Intel Xeon 6975P-C)."]}